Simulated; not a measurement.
{"formula": "Nd2WO6", "space_group": "P2_12_12_1", "property": "infrared spectrum", "method": {"name": "r²SCAN, from the harmonic vibrations at Γ and the Born charges", "program": "our DFT code", "known_error": "In our tests of r²SCAN on 200 measured infrared and Raman lines of 41 crystals, half of the frequencies were within 1.6% and nine in ten within 7%, soft ones worst, but no intensity was compared with a measurement; none of those tests used our PAW files with 4f in the core."}, "notes": ["By symmetry, the optical modes are 27A, seen in Raman spectra alone; and 26B1 + 26B2 + 26B3, seen in both Raman and infrared spectra.", "Only a few kinds of bond are examined in naming a mode's motion, so it may also stretch others.", "The lines are at their harmonic, transverse frequencies. Stability away from Γ wasn't calculated. Intensities are areas, averaged over directions and for a mole of the formula as it's written. A relative one has the largest as 100, and is null where symmetry forbids the line. Brackets give the direction of the field that is absorbed. Only the main shares of the kinetic energy are given.", "The values leave out spin–orbit coupling.", "The remaining notes are on the crystal's structure and ground state.", "Nd is calculated as trivalent, with its 4f electrons held in the core, so their moment and levels are left out. Its PAW file is pslibrary's, regenerated with an added f projector that was set by agreement with VASP.", "The gap in r²SCAN is usually too narrow, but the 4f levels that are left out, above all Pr's and Tb's, can really lie inside a wide gap, and make the real one narrower still.", "The ground state's values with spin–orbit coupling are our DFT code's without it, plus the changes that VASP finds in r²SCAN, since our DFT code can't add it with our PAW files that hold 4f electrons in the core."], "caution": "Some of these results are doubtful; see the notes after them.", "values": {"infrared_active_lines": 78, "strongest_line_cm-1": 350, "its_intensity_km_per_mol": 1172, "total_intensity_km_per_mol": 10049, "highest_polar_longitudinal_frequency_cm-1": 834, "lines": [{"frequency_cm-1": 61, "symmetry": "A", "relative_intensity": null, "raman_active": true, "kinetic_energy": "Nd 45%, W 39%, O 16%"}, {"frequency_cm-1": 67, "symmetry": "B1 (∥ c)", "relative_intensity": 0, "raman_active": true, "kinetic_energy": "Nd 59%, W 32%"}, {"frequency_cm-1": 75, "symmetry": "A", "relative_intensity": null, "raman_active": true, "kinetic_energy": "Nd 52%, W 36%"}, {"frequency_cm-1": 76, "symmetry": "B1 (∥ c)", "relative_intensity": 0, "raman_active": true, "kinetic_energy": "W 51%, Nd 35%", "motion": "shifts WO₆ groups"}, {"frequency_cm-1": 78, "symmetry": "B2 (∥ b)", "relative_intensity": 0, "raman_active": true, "kinetic_energy": "W 39%, Nd 39%, O 22%", "motion": "shifts WO₆ groups"}, {"frequency_cm-1": 89, "symmetry": "A", "relative_intensity": null, "raman_active": true, "kinetic_energy": "Nd 52%, W 39%"}, {"frequency_cm-1": 92, "symmetry": "B1 (∥ c)", "relative_intensity": 3, "raman_active": true, "kinetic_energy": "Nd 68%, O 17%"}, {"frequency_cm-1": 97, "symmetry": "B2 (∥ b)", "relative_intensity": 0, "raman_active": true, "kinetic_energy": "Nd 67%, W 24%"}, {"frequency_cm-1": 99, "symmetry": "B3 (∥ a)", "relative_intensity": 0, "raman_active": true, "kinetic_energy": "Nd 69%, O 25%"}, {"frequency_cm-1": 101, "symmetry": "B3 (∥ a)", "relative_intensity": 2, "raman_active": true, "kinetic_energy": "Nd 78%, O 18%"}, {"frequency_cm-1": 102, "symmetry": "A", "relative_intensity": null, "raman_active": true, "kinetic_energy": "Nd 81%"}, {"frequency_cm-1": 104, "symmetry": "B2 (∥ b)", "relative_intensity": 4, "raman_active": true, "kinetic_energy": "Nd 75%, W 16%"}, {"frequency_cm-1": 111, "symmetry": "A", "relative_intensity": null, "raman_active": true, "kinetic_energy": "Nd 91%"}, {"frequency_cm-1": 113, "symmetry": "B3 (∥ a)", "relative_intensity": 0, "raman_active": true, "kinetic_energy": "Nd 47%, W 38%"}, {"frequency_cm-1": 115, "symmetry": "B3 (∥ a)", "relative_intensity": 2, "raman_active": true, "kinetic_energy": "Nd 63%, W 21%, O 16%"}, {"frequency_cm-1": 123, "symmetry": "B1 (∥ c)", "relative_intensity": 0, "raman_active": true, "kinetic_energy": "Nd 81%, O 18%"}, {"frequency_cm-1": 131, "symmetry": "B2 (∥ b)", "relative_intensity": 5, "raman_active": true, "kinetic_energy": "Nd 49%, O 38%"}, {"frequency_cm-1": 132, "symmetry": "B3 (∥ a)", "relative_intensity": 6, "raman_active": true, "kinetic_energy": "W 36%, O 33%, Nd 31%"}, {"frequency_cm-1": 133, "symmetry": "A", "relative_intensity": null, "raman_active": true, "kinetic_energy": "O 46%, Nd 38%, W 16%"}, {"frequency_cm-1": 138, "symmetry": "A", "relative_intensity": null, "raman_active": true, "kinetic_energy": "Nd 76%"}, {"frequency_cm-1": 143, "symmetry": "B1 (∥ c)", "relative_intensity": 0, "raman_active": true, "kinetic_energy": "O 46%, Nd 36%, W 18%"}, {"frequency_cm-1": 148, "symmetry": "B2 (∥ b)", "relative_intensity": 4, "raman_active": true, "kinetic_energy": "Nd 68%, W 16%, O 16%"}, {"frequency_cm-1": 154, "symmetry": "B1 (∥ c)", "relative_intensity": 2, "raman_active": true, "kinetic_energy": "O 53%, Nd 40%"}, {"frequency_cm-1": 159, "symmetry": "B3 (∥ a)", "relative_intensity": 5, "raman_active": true, "kinetic_energy": "Nd 66%, W 19%, O 15%"}, {"frequency_cm-1": 161, "symmetry": "A", "relative_intensity": null, "raman_active": true, "kinetic_energy": "O 56%, Nd 31%"}, {"frequency_cm-1": 161, "symmetry": "B3 (∥ a)", "relative_intensity": 0, "raman_active": true, "kinetic_energy": "O 44%, W 30%, Nd 26%"}, {"frequency_cm-1": 169, "symmetry": "A", "relative_intensity": null, "raman_active": true, "kinetic_energy": "O 46%, Nd 37%, W 17%"}, {"frequency_cm-1": 169, "symmetry": "B2 (∥ b)", "relative_intensity": 0, "raman_active": true, "kinetic_energy": "Nd 43%, W 33%, O 24%"}, {"frequency_cm-1": 171, "symmetry": "B3 (∥ a)", "relative_intensity": 12, "raman_active": true, "kinetic_energy": "Nd 72%"}, {"frequency_cm-1": 173, "symmetry": "B1 (∥ c)", "relative_intensity": 0, "raman_active": true, "kinetic_energy": "O 47%, Nd 40%"}, {"frequency_cm-1": 174, "symmetry": "B2 (∥ b)", "relative_intensity": 1, "raman_active": true, "kinetic_energy": "Nd 81%"}, {"frequency_cm-1": 182, "symmetry": "B1 (∥ c)", "relative_intensity": 17, "raman_active": true, "kinetic_energy": "Nd 58%, W 25%, O 16%"}, {"frequency_cm-1": 182, "symmetry": "B2 (∥ b)", "relative_intensity": 3, "raman_active": true, "kinetic_energy": "O 60%, Nd 29%"}, {"frequency_cm-1": 186, "symmetry": "B2 (∥ b)", "relative_intensity": 12, "raman_active": true, "kinetic_energy": "Nd 61%, O 23%, W 16%"}, {"frequency_cm-1": 187, "symmetry": "B1 (∥ c)", "relative_intensity": 1, "raman_active": true, "kinetic_energy": "Nd 78%, O 17%"}, {"frequency_cm-1": 195, "symmetry": "A", "relative_intensity": null, "raman_active": true, "kinetic_energy": "O 42%, Nd 37%, W 21%"}, {"frequency_cm-1": 204, "symmetry": "B3 (∥ a)", "relative_intensity": 2, "raman_active": true, "kinetic_energy": "Nd 64%, W 22%"}, {"frequency_cm-1": 217, "symmetry": "B3 (∥ a)", "relative_intensity": 3, "raman_active": true, "kinetic_energy": "O 83%"}, {"frequency_cm-1": 229, "symmetry": "A", "relative_intensity": null, "raman_active": true, "kinetic_energy": "O 64%, Nd 22%"}, {"frequency_cm-1": 232, "symmetry": "B1 (∥ c)", "relative_intensity": 0, "raman_active": true, "kinetic_energy": "O 78%"}, {"frequency_cm-1": 237, "symmetry": "A", "relative_intensity": null, "raman_active": true, "kinetic_energy": "O 52%, W 28%, Nd 20%"}, {"frequency_cm-1": 242, "symmetry": "B2 (∥ b)", "relative_intensity": 3, "raman_active": true, "kinetic_energy": "O 74%"}, {"frequency_cm-1": 247, "symmetry": "B3 (∥ a)", "relative_intensity": 7, "raman_active": true, "kinetic_energy": "O 75%, W 20%"}, {"frequency_cm-1": 248, "symmetry": "B2 (∥ b)", "relative_intensity": 1, "raman_active": true, "kinetic_energy": "O 70%, W 22%"}, {"frequency_cm-1": 253, "symmetry": "B1 (∥ c)", "relative_intensity": 3, "raman_active": true, "kinetic_energy": "O 68%, W 18%"}, {"frequency_cm-1": 280, "symmetry": "B1 (∥ c)", "relative_intensity": 1, "raman_active": true, "kinetic_energy": "O 69%, W 22%", "motion": "bends WO₆ groups"}, {"frequency_cm-1": 280, "symmetry": "B2 (∥ b)", "relative_intensity": 11, "raman_active": true, "kinetic_energy": "O 83%", "motion": "bends WO₆ groups"}, {"frequency_cm-1": 283, "symmetry": "B3 (∥ a)", "relative_intensity": 13, "raman_active": true, "kinetic_energy": "O 91%", "motion": "bends WO₆ groups"}, {"frequency_cm-1": 285, "symmetry": "A", "relative_intensity": null, "raman_active": true, "kinetic_energy": "O 93%", "motion": "bends WO₆ groups"}, {"frequency_cm-1": 289, "symmetry": "A", "relative_intensity": null, "raman_active": true, "kinetic_energy": "O 88%", "motion": "bends WO₆ groups"}, {"frequency_cm-1": 292, "symmetry": "B1 (∥ c)", "relative_intensity": 0, "raman_active": true, "kinetic_energy": "O 94%", "motion": "bends WO₆ groups"}, {"frequency_cm-1": 293, "symmetry": "B3 (∥ a)", "relative_intensity": 46, "raman_active": true, "kinetic_energy": "O 86%", "motion": "bends WO₆ groups"}, {"frequency_cm-1": 294, "symmetry": "B2 (∥ b)", "relative_intensity": 5, "raman_active": true, "kinetic_energy": "O 97%", "motion": "bends WO₆ groups"}, {"frequency_cm-1": 316, "symmetry": "B2 (∥ b)", "relative_intensity": 5, "raman_active": true, "kinetic_energy": "O 99%", "motion": "bends WO₆ groups"}, {"frequency_cm-1": 324, "symmetry": "B1 (∥ c)", "relative_intensity": 21, "raman_active": true, "kinetic_energy": "O 95%", "motion": "bends WO₆ groups"}, {"frequency_cm-1": 329, "symmetry": "B3 (∥ a)", "relative_intensity": 14, "raman_active": true, "kinetic_energy": "O 98%", "motion": "bends WO₆ groups"}, {"frequency_cm-1": 330, "symmetry": "A", "relative_intensity": null, "raman_active": true, "kinetic_energy": "O 98%", "motion": "bends WO₆ groups"}, {"frequency_cm-1": 340, "symmetry": "B2 (∥ b)", "relative_intensity": 46, "raman_active": true, "kinetic_energy": "O 91%", "motion": "bends WO₆ groups"}, {"frequency_cm-1": 348, "symmetry": "B3 (∥ a)", "relative_intensity": 67, "raman_active": true, "kinetic_energy": "O 95%", "motion": "stretches Nd–O"}, {"frequency_cm-1": 350, "symmetry": "B1 (∥ c)", "relative_intensity": 100, "raman_active": true, "kinetic_energy": "O 79%, W 19%", "motion": "bends WO₆ groups"}, {"frequency_cm-1": 351, "symmetry": "A", "relative_intensity": null, "raman_active": true, "kinetic_energy": "O 91%", "motion": "bends WO₆ groups"}, {"frequency_cm-1": 366, "symmetry": "A", "relative_intensity": null, "raman_active": true, "kinetic_energy": "O 91%", "motion": "bends WO₆ groups"}, {"frequency_cm-1": 367, "symmetry": "B2 (∥ b)", "relative_intensity": 13, "raman_active": true, "kinetic_energy": "O 94%", "motion": "bends WO₆ groups"}, {"frequency_cm-1": 367, "symmetry": "B1 (∥ c)", "relative_intensity": 25, "raman_active": true, "kinetic_energy": "O 88%", "motion": "bends WO₆ groups"}, {"frequency_cm-1": 381, "symmetry": "A", "relative_intensity": null, "raman_active": true, "kinetic_energy": "O 85%", "motion": "bends WO₆ groups"}, {"frequency_cm-1": 386, "symmetry": "B3 (∥ a)", "relative_intensity": 1, "raman_active": true, "kinetic_energy": "O 98%", "motion": "bends WO₆ groups"}, {"frequency_cm-1": 413, "symmetry": "B1 (∥ c)", "relative_intensity": 10, "raman_active": true, "kinetic_energy": "O 96%", "motion": "bends WO₆ groups"}, {"frequency_cm-1": 426, "symmetry": "B2 (∥ b)", "relative_intensity": 87, "raman_active": true, "kinetic_energy": "O 93%", "motion": "bends WO₆ groups"}, {"frequency_cm-1": 432, "symmetry": "B3 (∥ a)", "relative_intensity": 25, "raman_active": true, "kinetic_energy": "O 94%", "motion": "bends WO₆ groups"}, {"frequency_cm-1": 440, "symmetry": "B1 (∥ c)", "relative_intensity": 15, "raman_active": true, "kinetic_energy": "O 94%", "motion": "bends WO₆ groups"}, {"frequency_cm-1": 449, "symmetry": "A", "relative_intensity": null, "raman_active": true, "kinetic_energy": "O 98%"}, {"frequency_cm-1": 462, "symmetry": "B3 (∥ a)", "relative_intensity": 31, "raman_active": true, "kinetic_energy": "O 97%", "motion": "bends WO₆ groups"}, {"frequency_cm-1": 465, "symmetry": "B2 (∥ b)", "relative_intensity": 6, "raman_active": true, "kinetic_energy": "O 96%", "motion": "bends WO₆ groups"}, {"frequency_cm-1": 485, "symmetry": "A", "relative_intensity": null, "raman_active": true, "kinetic_energy": "O 97%", "motion": "bends WO₆ groups"}, {"frequency_cm-1": 493, "symmetry": "B2 (∥ b)", "relative_intensity": 3, "raman_active": true, "kinetic_energy": "O 97%", "motion": "bends WO₆ groups"}, {"frequency_cm-1": 494, "symmetry": "B1 (∥ c)", "relative_intensity": 3, "raman_active": true, "kinetic_energy": "O 99%", "motion": "stretches Nd–O"}, {"frequency_cm-1": 498, "symmetry": "B3 (∥ a)", "relative_intensity": 5, "raman_active": true, "kinetic_energy": "O 98%"}, {"frequency_cm-1": 505, "symmetry": "A", "relative_intensity": null, "raman_active": true, "kinetic_energy": "O 99%", "motion": "bends WO₆ groups"}, {"frequency_cm-1": 511, "symmetry": "B3 (∥ a)", "relative_intensity": 3, "raman_active": true, "kinetic_energy": "O 99%", "motion": "bends WO₆ groups"}, {"frequency_cm-1": 528, "symmetry": "B1 (∥ c)", "relative_intensity": 3, "raman_active": true, "kinetic_energy": "O 99%", "motion": "bends WO₆ groups"}, {"frequency_cm-1": 534, "symmetry": "B3 (∥ a)", "relative_intensity": 0, "raman_active": true, "kinetic_energy": "O 98%", "motion": "bends WO₆ groups"}, {"frequency_cm-1": 537, "symmetry": "A", "relative_intensity": null, "raman_active": true, "kinetic_energy": "O 99%", "motion": "bends WO₆ groups"}, {"frequency_cm-1": 546, "symmetry": "B2 (∥ b)", "relative_intensity": 40, "raman_active": true, "kinetic_energy": "O 97%", "motion": "stretches W–O antisymmetrically"}, {"frequency_cm-1": 550, "symmetry": "B2 (∥ b)", "relative_intensity": 5, "raman_active": true, "kinetic_energy": "O 99%", "motion": "bends WO₆ groups"}, {"frequency_cm-1": 552, "symmetry": "B1 (∥ c)", "relative_intensity": 12, "raman_active": true, "kinetic_energy": "O 99%", "motion": "stretches W–O antisymmetrically"}, {"frequency_cm-1": 570, "symmetry": "B3 (∥ a)", "relative_intensity": 2, "raman_active": true, "kinetic_energy": "O 100%", "motion": "stretches W–O antisymmetrically"}, {"frequency_cm-1": 572, "symmetry": "A", "relative_intensity": null, "raman_active": true, "kinetic_energy": "O 94%", "motion": "stretches W–O antisymmetrically"}, {"frequency_cm-1": 578, "symmetry": "B2 (∥ b)", "relative_intensity": 8, "raman_active": true, "kinetic_energy": "O 99%", "motion": "bends WO₆ groups"}, {"frequency_cm-1": 578, "symmetry": "B1 (∥ c)", "relative_intensity": 0, "raman_active": true, "kinetic_energy": "O 99%", "motion": "stretches Nd–O"}, {"frequency_cm-1": 587, "symmetry": "A", "relative_intensity": null, "raman_active": true, "kinetic_energy": "O 98%", "motion": "stretches Nd–O"}, {"frequency_cm-1": 603, "symmetry": "B1 (∥ c)", "relative_intensity": 14, "raman_active": true, "kinetic_energy": "O 97%", "motion": "stretches W–O antisymmetrically"}, {"frequency_cm-1": 608, "symmetry": "B2 (∥ b)", "relative_intensity": 4, "raman_active": true, "kinetic_energy": "O 95%", "motion": "stretches W–O antisymmetrically"}, {"frequency_cm-1": 612, "symmetry": "B3 (∥ a)", "relative_intensity": 49, "raman_active": true, "kinetic_energy": "O 97%", "motion": "stretches W–O antisymmetrically"}, {"frequency_cm-1": 615, "symmetry": "A", "relative_intensity": null, "raman_active": true, "kinetic_energy": "O 97%", "motion": "stretches W–O antisymmetrically"}, {"frequency_cm-1": 620, "symmetry": "B2 (∥ b)", "relative_intensity": 11, "raman_active": true, "kinetic_energy": "O 98%", "motion": "stretches W–O antisymmetrically"}, {"frequency_cm-1": 631, "symmetry": "B1 (∥ c)", "relative_intensity": 14, "raman_active": true, "kinetic_energy": "O 95%", "motion": "stretches W–O antisymmetrically"}, {"frequency_cm-1": 664, "symmetry": "A", "relative_intensity": null, "raman_active": true, "kinetic_energy": "O 96%", "motion": "stretches W–O antisymmetrically"}, {"frequency_cm-1": 665, "symmetry": "B2 (∥ b)", "relative_intensity": 0, "raman_active": true, "kinetic_energy": "O 94%", "motion": "stretches W–O antisymmetrically"}, {"frequency_cm-1": 686, "symmetry": "B1 (∥ c)", "relative_intensity": 19, "raman_active": true, "kinetic_energy": "O 96%", "motion": "stretches W–O antisymmetrically"}, {"frequency_cm-1": 700, "symmetry": "B3 (∥ a)", "relative_intensity": 0, "raman_active": true, "kinetic_energy": "O 90%", "motion": "stretches W–O antisymmetrically"}, {"frequency_cm-1": 729, "symmetry": "B3 (∥ a)", "relative_intensity": 3, "raman_active": true, "kinetic_energy": "O 94%", "motion": "stretches W–O"}, {"frequency_cm-1": 815, "symmetry": "B1 (∥ c)", "relative_intensity": 10, "raman_active": true, "kinetic_energy": "O 99%", "motion": "stretches W–O symmetrically"}, {"frequency_cm-1": 818, "symmetry": "A", "relative_intensity": null, "raman_active": true, "kinetic_energy": "O 100%", "motion": "stretches W–O symmetrically"}, {"frequency_cm-1": 823, "symmetry": "B2 (∥ b)", "relative_intensity": 1, "raman_active": true, "kinetic_energy": "O 99%", "motion": "stretches W–O symmetrically"}, {"frequency_cm-1": 830, "symmetry": "B3 (∥ a)", "relative_intensity": 2, "raman_active": true, "kinetic_energy": "O 98%", "motion": "stretches W–O"}]}, "structure": {"cell": {"a": 5.394, "b": 9.315, "c": 10.202}, "sites": [["Nd", "4a", 0.0253, 0.104, 0.4626], ["Nd", "4a", 0.0301, 0.2191, 0.8693], ["W", "4a", 0.0423, 0.4957, 0.3513], ["O", "4a", 0.066, 0.8505, 0.0244], ["O", "4a", 0.1708, 0.9504, 0.2848], ["O", "4a", 0.1842, 0.636, 0.241], ["O", "4a", 0.1939, 0.6355, 0.8219], ["O", "4a", 0.2195, 0.1098, 0.0642], ["O", "4a", 0.2476, 0.4102, 0.9897]], "relaxed_in": "r²SCAN", "starting_structure": "a calculated one from the Materials Project"}, "ground_state": {"method": "r²SCAN", "program": "our DFT code", "energy_above_hull_meV_per_atom": 0, "magnetic_order_without_4f_moments": "none"}, "notes_on_the_results": {"notes": ["The second strongest line, at 426 cm⁻¹, is 87% as strong as the strongest, so a small error could make them change places.", "The Born charges, as means over directions and each element's atoms, are 4.20 for Nd, 6.91 for W and −2.55 for O. A line's dipole needn't follow from the mean Born charges, since their principal values run from −4.47 to −1.04 for O."]}, "run_times": {"this_property": ["Our DFT code, r²SCAN DFPT Γ-point phonons, permittivity and Born charges with their ground state (36 atoms, 24 k-points, 96-point k-mesh for the field's response in a reduced basis): 53 min on 16 vCPUs (Intel Xeon)."]}}